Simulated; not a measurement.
{"formula": "Mg3NiO4", "space_group": "Pm-3m", "property": "quasiparticle band gap", "method": {"name": "G₀W₀ from r²SCAN, without phonons or spin–orbit coupling, but for the values that name the coupling", "program": "VASP 6.6.1", "known_error": "In our tests on 16 magnetic insulators of 3d metals, G₀W₀ from r²SCAN missed the measured gap, mostly an optical one, by 0.35 eV on average and by 1.1 at worst, and was usually too narrow."}, "notes": ["The d orbitals of Ni are filled as in the ground state, but neither r²SCAN nor G₀W₀ has a U.", "Whether the gap is direct is judged in the zone of the magnetic cell, which is twice as large as the crystal's primitive cell and folds its bands.", "Excitations within a partly filled d shell can absorb light far below this gap.", "VASP gives the quasiparticle levels, in the ground state's magnetic order, and our own scripts extrapolate them in k-points and basis and interpolate them between k-points.", "The remaining notes are on the crystal's structure and ground state.", "r²SCAN+U can choose the wrong magnetic order, or give one to a crystal that really has none."], "caution": "Some of these results are doubtful; see the notes after them.", "values": {"band_gap_eV": 4.51, "gap_type": "direct, or nearly so", "least_direct_gap_eV": 4.51, "numerical_error_eV": 0.1, "band_gap_with_spin_orbit_eV": 4.5, "band_gap_in_r²SCAN_eV": 2.8, "quasiparticle_weight_at_valence_top": 0.67, "quasiparticle_weight_at_conduction_bottom": 0.66}, "structure": {"cell": {"a": 4.201}, "sites": [["Mg", "3c", 0, 0.5, 0.5], ["Ni", "1a", 0, 0, 0], ["O", "1b", 0.5, 0.5, 0.5], ["O", "3d", 0.5, 0, 0]], "relaxed_in": "r²SCAN+U (U = 2.4 eV on Ni)", "starting_structure": "a calculated one from the Materials Project"}, "ground_state": {"method": "r²SCAN+U", "program": "our DFT code", "energy_above_hull_meV_per_atom": 0, "band_gap_eV": 3.9, "magnetic_order": "antiferromagnetic"}, "notes_on_the_results": {"notes": ["Other k-points, in another valley or along a flat band, lie so near an edge in energy that whether the gap is direct is too close to tell.", "By their charge within the atoms' spheres, the states at the top are 76% Ni d and 16% O p, and those at the bottom 81% Ni d. In these runs r²SCAN's own gap is 2.80 eV, and these two states lie 2.87 eV apart in it. The electrons' permittivity ε∞, in the RPA on r²SCAN's orbitals, is 3.8 on the finest mesh. The quasiparticles' weights Z are 0.67 at the top and 0.66 at the bottom.", "Convergence: meshes of 4, 32 and 64 k-points, with the screening and the empty bands cut off at 100 eV, put the two edge states 4.86 eV apart. Extrapolating the mesh changes that by −0.01 eV, and extrapolating the basis by −0.34 eV. These steps are numerical, and only their sum is G₀W₀'s gap. The basis's effect was found on a coarse mesh, with cutoffs of up to 370 eV, and carried to these states by a fit on their orbitals. The gap's numerical error is about ±0.10 eV, mostly from the basis.", "With spin–orbit coupling and the spins along c, the gap is 4.50 eV. The shifts are those of like states in self-consistent r²SCAN+U, at the edges' k-points and others near them in energy. That run has a U of 4 eV, starts from the collinear filling of the d orbitals, and tries no other."]}, "run_times": {"this_property": ["Our DFT code, r²SCAN+U single point with band energies (16 atoms, 7×7×7 k-mesh, bands at 4 k-points, spin-polarised): 7 s on 4 vCPUs (AMD EPYC)."]}}